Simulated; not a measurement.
{"material": "amorphous Sc₂O₃", "defect": "Yb in place of Sc", "method": "These results are calculated by density functional theory, in the hybrid HSE06 unless a key names another functional. The film is modelled by 6 periodic cells, with no surface, which were chosen from 11 for a low energy and a wide gap. First the learned potential PET-MAD-S 1.6 quenched them from the melt at about 300 K/ps, with springs to keep hot anions from pairing. r²SCAN then aged each by keeping whichever of over 100 local disturbances lowered it, and r²SCAN+rVV10 relaxed it to zero stress. Plain r²SCAN then relaxed its atoms once more. Each site is a random Sc atom of a cell. The film only relaxes about the defect, and isn't melted or annealed with it, so an impurity that was there during growth may be bonded otherwise. Our plane-wave PAW DFT code relaxed each charge at fixed volume and spin, first in r²SCAN (500 eV) from distorted starts and from the neighbouring charges' structures, and then in HSE06 (450 eV) from the best of those, at Γ. Spin–orbit coupling and zero-point motion are left out. Charged cells have Kumagai and Oba's correction, and vertical levels that of Gake et al., both in our own code, with the film's dielectric constants from perturbation theory in r²SCAN, at Γ in one to three of its cells.", "known_error": "In our tests, mostly on vacancies, H and main-group guests in oxides and nitrides, a site's thermodynamic level in HSE06 moved by 0.05 eV in VASP at the same structures (root mean square), by 0.2 in a cell four times as large, and by 0.2 with 60% more starts, which moved a mean of six sites by 0.1. Most hardly moved, and a few by 1 eV or more. Those starts moved HSE06's vertical levels by 0.4 eV, and formation energies in both HSE06 and r²SCAN by 0.2, apart from two sites in Si₃N₄. Where we compared them, HSE06's gaps of such cells lay from about 1.5 eV under measured ones (SiO₂ and AlN) to about 1 over (Nb₂O₅), so whether a level near an edge is in a real film's gap isn't settled.", "check_against_measurements": "In HSE06, eleven vertical levels in amorphous oxides were 0.9 eV from measured absorption, photoemission and detrapping energies (root mean square), which misses our bar of 0.6, though an absorption also has the attraction that these leave out. The error in a change was 1.2 eV, against 2.1 for predicting none. HSE06's thermodynamic levels in two silicate glasses failed against redox potentials in melts: under 80% of pairs were in order, and changes were worse than predicting none. A melt compensates each charge and these cells don't, and the errors follow the defect's charge, by about 1 eV for each unit.", "warnings": ["Where a relaxed state has an unpaired hole on the film's anions, its spin was only tried parallel to the 4f shell's."], "definitions": "A level is the Fermi level at which two relaxed charges are equal in energy, whatever barrier lies between them. A vertical level keeps the atoms of its first charge, and has no attraction between electron and hole. Each method's edges are its own highest filled and lowest empty levels of the same cell with nothing added. They can be tail states, and they and the film's own traps can lie on the miscoordinated atoms that a fast quench leaves. U is the level at which a charge gains an electron less that at which it loses one. It is given only at sites where every carrier is on or beside the defect, and the spin on the Yb changes in both steps with no bond between anions made or broken, so its mean needn't be the difference of the mean levels. A carrier counts as spread if under about half of it lies in a sphere of 15 atoms' volume. So small a cell can't hold a shallow, hydrogen-like state. A state with no unpaired electron is spin-restricted. Each method has its own state of each charge, which is the lowest that it found, except that one with a spread carrier has to be 0.7 eV lower to count, and one with a carrier trapped elsewhere 0.5 eV. Charges that weren't tried can be lower, as the film itself can trap further carriers. A bond is any contact within 0.45 Å of the covalent radii's sum that no third atom bridges at over 80°. Formation energies have the Fermi level at the method's own valence edge, and exchange atoms with fcc Yb and hcp Sc. They leave out what the glass itself gained, where undoing the defect shows a gain. If the Yb held all the change, its formal valence would be the charge plus 3. An atom's spin or share is that in its Voronoi cell.", "charges_tried": ["+1", "0", "−1"], "site": "3 of 6", "place_angstrom": [3.35, -0.17, 5.74], "bonds_of_the_Sc_that_was_there_in_r2scan": "O at 2.01, O at 2.04, O at 2.17, O at 2.17, O at 2.22, O at 2.37, O at 2.68 Å", "the_host_cells_atoms_by_number_of_bonds_in_r2scan": {"O": {"3": 7, "4": 50, "5": 6}, "Sc": {"5": 7, "6": 29, "7": 6}}, "structure_before_relaxing_made_from_the_r2scan_host": {"lattice_angstrom": [[10.972, 0.239, -0.041], [0.236, 10.695, 0.01], [-0.048, 0.009, 10.808]], "positions_angstrom": {"O1": [4.18, 3.76, 8.28], "O2": [5.96, 6.38, 5.42], "O3": [0.23, 6.99, 4.33], "O4": [0.62, 2.57, 6.99], "O5": [9.85, 4.39, 8.11], "O6": [0.27, 7.98, 7.55], "O7": [0.22, 4.17, 4.36], "O8": [7.71, 6.17, 3.17], "O9": [1.71, 3.65, 9.35], "O10": [9.76, 1.34, 1.84], "O11": [8.09, -0.69, 7.94], "O12": [7.61, 0.47, 4.57], "O13": [7.88, 9.4, 2.67], "O14": [1.5, 1.31, 2.19], "O15": [1.94, 10.64, 6.9], "O16": [4.22, 0.92, 4.02], "O17": [9.3, 4.05, 2.15], "O18": [-0.25, 9.26, 2.39], "O19": [7.07, 4.14, 0.46], "O20": [6.58, 1.28, 6.84], "O21": [6.93, 5.18, 7.94], "O22": [2.82, 6.62, 3.83], "O23": [0.93, 1.33, 10.35], "O24": [1.37, 5.54, 7.01], "O25": [4.03, 7.01, 0.28], "O26": [11.72, 9.63, -0.66], "O27": [4.0, 6.42, 8.24], "O28": [6.54, 8.11, 7.61], "O29": [1.69, 6.77, 1.56], "O30": [8.19, 8.28, 5.46], "O31": [10.54, 9.99, 5.22], "O32": [5.22, 7.27, 2.76], "O33": [5.82, 3.65, 5.78], "O34": [2.28, 9.43, 1.46], "O35": [6.67, 1.41, 1.3], "O36": [9.64, 6.09, 6.08], "O37": [5.17, 10.01, 1.73], "O38": [3.79, 4.3, 0.58], "O39": [10.69, 11.37, 8.3], "O40": [10.3, 1.82, 4.45], "O41": [3.21, 4.38, 5.56], "O42": [4.7, 4.45, 3.07], "O43": [3.5, 8.24, 6.4], "O44": [3.96, 1.74, 12.04], "O45": [5.71, 9.26, 9.97], "O46": [1.3, 6.37, 9.72], "O47": [8.92, 2.56, 9.82], "O48": [8.96, 7.36, 8.43], "O49": [3.56, 0.89, 9.41], "O50": [3.49, 1.9, 6.35], "O51": [9.5, 5.49, 10.38], "O52": [1.06, 3.85, 1.47], "O53": [8.34, 4.19, 4.85], "O54": [7.43, 7.45, 0.47], "O55": [6.28, 1.52, 9.4], "O56": [2.64, -1.31, 4.02], "O57": [9.92, 6.72, 1.88], "O58": [9.0, 9.52, 10.46], "O59": [2.86, 8.79, 9.02], "O60": [5.72, 9.3, 4.69], "O61": [5.0, 10.31, 7.2], "O62": [8.97, 2.26, 6.78], "O63": [6.28, 2.6, 3.51], "Sc64": [11.25, 5.75, 11.49], "Sc65": [3.24, 5.11, 9.64], "Sc66": [3.38, 10.79, 2.51], "Sc67": [5.12, 5.11, 7.04], "Sc68": [10.87, 2.71, 8.92], "Sc69": [2.15, 8.03, 10.79], "Sc70": [1.43, 8.18, 3.07], "Sc71": [5.54, 8.17, 0.94], "Sc72": [7.47, 2.34, 5.36], "Sc73": [6.38, 11.13, 3.12], "Sc74": [2.03, 10.66, 8.92], "Sc75": [9.13, 8.59, 1.39], "Sc76": [4.24, 7.82, 4.6], "Sc77": [8.17, 4.42, 9.31], "Sc78": [-0.04, 2.64, 2.84], "Sc79": [10.2, 9.48, 8.8], "Sc80": [10.64, 6.22, 8.31], "Sc81": [-0.76, 7.9, 5.8], "Sc82": [5.21, 0.51, -0.06], "Sc83": [6.48, 4.84, 4.14], "Sc84": [7.56, 8.52, 9.39], "Sc85": [4.33, 2.88, 4.68], "Sc86": [2.22, 7.37, 7.64], "Sc87": [1.61, 5.48, 4.97], "Sc88": [9.98, 3.91, 6.11], "Sc89": [9.64, 5.66, 3.78], "Sc90": [8.02, 1.26, 8.33], "Sc91": [7.74, 6.69, 6.81], "Sc92": [9.41, 0.14, 3.63], "Sc93": [11.11, 11.64, 6.27], "Sc94": [8.35, 2.48, 0.98], "Sc95": [6.69, -0.76, 6.32], "Sc96": [8.23, 5.66, 1.2], "Sc97": [5.38, 3.2, 1.54], "Sc98": [2.4, 3.46, 7.21], "Sc99": [3.68, 5.93, 2.04], "Sc100": [4.72, 8.59, 8.21], "Sc101": [2.25, 2.61, 11.27], "Sc102": [7.01, 8.0, 3.85], "Sc103": [4.85, 1.64, 7.94], "Sc104": [0.61, 10.67, 1.03], "Yb105": [3.35, -0.17, 5.74]}}, "gap_in_hse06_ev": 5.31, "gap_in_r2scan_ev": 3.99, "levels": [{"charges": "+1/0", "above_valence_edge_in_hse06_ev": 0.69, "below_conduction_edge_in_hse06_ev": 4.62, "above_valence_edge_in_r2scan_ev": 0.07, "notes_on_hse06": ["Here the spin changes on the atoms beside the Yb, and hardly on the Yb itself."]}, {"charges": "0/−1", "above_valence_edge_in_hse06_ev": 4.87, "below_conduction_edge_in_hse06_ev": 0.44, "above_valence_edge_in_r2scan_ev": 3.22}], "vertical_levels": [{"from_charge": "+1", "to_charge": "0", "above_valence_edge_in_hse06_ev": 2.15, "below_conduction_edge_in_hse06_ev": 3.16}, {"from_charge": "0", "to_charge": "−1", "above_valence_edge_in_hse06_ev": 5.75, "below_conduction_edge_in_hse06_ev": -0.44, "notes_on_hse06": ["Here it lies within the conduction band."]}, {"from_charge": "−1", "to_charge": "0", "above_valence_edge_in_hse06_ev": 3.87, "below_conduction_edge_in_hse06_ev": 1.44}], "states_in_hse06": [{"charge": "+1", "unpaired_electrons": 2, "carriers": "on or beside the defect", "lowest_of_the_charges_tried_at_fermi_levels": "below 0.69 eV", "formation_energy_in_r2scan_ev": 0.87, "correction_included_in_hse06_ev": 0.21, "bonds_of_the_added_Yb": "O at 2.14, O at 2.20, O at 2.21, O at 2.22, O at 2.24, O at 2.35, O at 2.41 Å", "atoms_with_most_spin": [{"atom": "Yb105", "spin": 0.98}, {"atom": "O15", "spin": 0.81, "from_the_added_atom_angstrom": 2.2, "bonds": "Sc at 2.18, Sc at 2.18, Yb at 2.21 Å"}, {"atom": "O50", "spin": 0.15, "from_the_added_atom_angstrom": 2.2, "bonds": "Sc at 2.09, Sc at 2.12, Sc at 2.23, Yb at 2.24 Å"}], "other_minima": [{"uncorrected_energy_over_this_in_hse06_ev": -0.3, "unpaired_electrons": 2, "carriers": "some trapped elsewhere in the film"}, {"uncorrected_energy_over_this_in_hse06_ev": 0.19, "unpaired_electrons": 2, "carriers": "some trapped elsewhere in the film"}], "unpaired_electrons_tried_in_either_method": [2], "starts": {"HSE06": 4, "r²SCAN": 9}, "largest_force_ev_per_angstrom": 0.016, "relaxed_positions_of_atoms_that_moved_over_0.15_angstrom": {"O15": [1.97, 10.79, 6.86], "O41": [3.09, 4.26, 5.45], "Sc93": [10.95, 11.73, 6.26], "Yb105": [3.52, -0.27, 5.61]}}, {"charge": "0", "unpaired_electrons": 1, "carriers": "on or beside the defect", "lowest_of_the_charges_tried_at_fermi_levels": "above 0.69 eV and below 4.87 eV", "formation_energy_in_r2scan_ev": 0.94, "bonds_of_the_added_Yb": "O at 2.14, O at 2.15, O at 2.24, O at 2.24, O at 2.29, O at 2.38, O at 2.62 Å", "atoms_with_most_spin": [{"atom": "Yb105", "spin": 0.99}], "unpaired_electrons_tried_in_either_method": [1], "starts": {"HSE06": 1, "r²SCAN": 9}, "largest_force_ev_per_angstrom": 0.033}, {"charge": "−1", "unpaired_electrons": 0, "carriers": "on or beside the defect", "lowest_of_the_charges_tried_at_fermi_levels": "above 4.87 eV", "formation_energy_in_r2scan_ev": 4.16, "correction_included_in_hse06_ev": -0.03, "bonds_of_the_added_Yb": "O at 2.24, O at 2.25, O at 2.29, O at 2.31, O at 2.43, O at 2.49, O at 2.74 Å", "unpaired_electrons_tried_in_either_method": [0], "starts": {"HSE06": 1, "r²SCAN": 9}, "largest_force_ev_per_angstrom": 0.028, "relaxed_positions_of_atoms_that_moved_over_0.15_angstrom": {"O15": [1.75, 10.66, 7.1], "O16": [4.28, 1.04, 3.87], "O39": [10.46, 11.46, 8.35], "O56": [2.64, -1.4, 3.85], "O63": [6.39, 2.69, 3.45]}}]}